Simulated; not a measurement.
{"formula": "K2NaHgCl5", "space_group": "Cmc2_1", "property": "Bader charges", "method": {"name": "r²SCAN+rVV10, with Bader's analysis of the density", "program": "our DFT code", "known_error": "In our tests on over 100 crystals, our DFT code's and VASP's mean charges of an element differed by 0.01 e in the median, and by about 0.3 e at most, in perchlorates, where our DFT code's match a calculation with all the electrons."}, "notes": ["Sites are numbered by element in the order of the structure's list, and are given only where an element's atoms differ by 0.05 e or more.", "A Bader charge is not an oxidation state: in a salt it's usually smaller, and in an alloy it also counts how the atoms share the space.", "Our own script averages the atoms' charges, and gives any maximum of the density on a bond between two like atoms of a non-metal or metalloid to those atoms.", "The values leave out spin–orbit coupling.", "The remaining notes are on the crystal's structure and ground state.", "The gap of a halide in r²SCAN+rVV10 is typically 25 to 35% too narrow, by our tests."], "values": {"mean_charges_e": {"K": 0.86, "Na": 0.87, "Hg": 0.95, "Cl": -0.71}, "charges_of_unlike_sites_e": {"Cl1": -0.69, "Cl2": -0.66, "Cl3": -0.66, "Cl4": -0.68, "Cl5": -0.84}, "mean_basin_volumes_Å3": {"K": 21.1, "Na": 9.5, "Hg": 20.5, "Cl": 33.5}}, "structure": {"cell": {"a": 4.172, "b": 17.206, "c": 13.415}, "sites": [["K", "4a", 0, 0.0961, 0], ["K", "4a", 0, 0.1374, 0.3802], ["Na", "4a", 0, 0.4618, 0.223], ["Hg", "4a", 0, 0.219, 0.6556], ["Cl", "4a", 0, 0.0714, 0.6146], ["Cl", "4a", 0, 0.2711, 0.0174], ["Cl", "4a", 0, 0.3056, 0.2882], ["Cl", "4a", 0, 0.3671, 0.6804], ["Cl", "4a", 0, 0.4928, 0.905]], "relaxed_in": "r²SCAN+rVV10", "starting_structure": "a calculated one from the Alexandria database"}, "ground_state": {"method": "r²SCAN+rVV10", "program": "our DFT code", "energy_above_hull_meV_per_atom": 43, "magnetic_order": "none"}, "run_times": {"this_property": ["Our DFT code, r²SCAN+rVV10 single point with Bader charges (18 atoms, 96 k-points): 27 s on 16 vCPUs (Intel Xeon)."]}}